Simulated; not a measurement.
{"formula": "HS2IO8", "space_group": "P2_1/c", "property": "relaxed structure and formation energy", "method": {"name": "r²SCAN+rVV10", "program": "dft", "known_error": "On molecular and organic crystals with hydrogen in our tests, none with a Hubbard U, it put 14 formation energies 0.1 eV per atom below their measured enthalpies, and made volumes 5% too small, on average. Its competing phases and elements may have used any of our builds. Put on one zero, their energies agreed within 0.13 meV per atom in nine of ten, but about one magnetic run in fifty ended in another state."}, "notes": ["The values with spin–orbit coupling rest on a further run, with no atom moved. All the others leave it out.", "The hull is built from a list of measured and predicted phases of these elements, in the same method. Most of those were relaxed by a learned potential and then loosely by DFT, which in a few left the potential's cell as it was.", "A label such as S1 counts that element's sites, in the structure's order.", "Our list of phases has no other structure of this formula, so none was compared.", "The gap in r²SCAN+rVV10 is typically 20 to 30% too narrow, by our tests."], "values": {"formation_energy_eV_per_atom": -1.045, "energy_above_hull_meV_per_atom": 0, "cohesive_energy_eV_per_atom": 3.77, "band_gap_eV": 3.31, "gap_is_direct": false, "least_direct_gap_eV": 3.54, "density_g_per_cm3": 3.26, "volume_Å3_per_atom": 13.57, "magnetic_order": "none", "formation_energy_with_spin_orbit_eV_per_atom": -1.047, "band_gap_with_spin_orbit_eV": 3.25, "least_direct_gap_with_spin_orbit_eV": 3.49, "dimensions_of_bonding": 1, "is_polar": false, "nearest_neighbours_Å": {"H–O": 1.01, "S–O": 1.42, "I–O": 2.01}, "neighbours": {"H": "1 O at 1.01 Å, facing 1 O at 1.58 Å (O–H···O 178°)", "S1 and S2": "4 O at 1.42 to 1.59 Å", "I": "4 O (2 at 2.01, 1 at 2.35 and 1 at 2.37 Å, the nearest two 84° apart)", "O1, O4 and O7": "1 S at 1.42 to 1.44 Å", "O2": "1 H at 1.01 Å and 1 S at 1.54 Å", "O3 and O6": "1 S at 1.58 to 1.59 Å and 1 I at 2.01 Å (S–O–I 119°)", "O5 and O8": "1 S at 1.48 to 1.49 Å and 1 I at 2.35 to 2.37 Å (S–O–I 116 to 129°)"}, "lowest_mixture_of_other_formulas": [{"formula": "S4I2O15", "space_group": "P1", "share_of_atoms": 0.583, "formation_energy_eV_per_atom": -1.007, "structure_is_from": "the Materials Project"}, {"formula": "H2SO4", "space_group": "P2_1/c", "share_of_atoms": 0.292, "formation_energy_eV_per_atom": -1.233, "structure_is_from": "the Materials Project"}, {"formula": "SI2O6", "space_group": "C2/c", "share_of_atoms": 0.125, "formation_energy_eV_per_atom": -0.719, "structure_is_from": "the Materials Project"}], "energy_above_that_mixture_meV_per_atom": -9}, "structure": {"cell": {"a": 11.645, "b": 6.234, "c": 9.347, "beta": 106.28}, "sites": [["H", "4e", 0.0908, 0.1802, 0.3169], ["S", "4e", 0.1124, 0.5114, 0.3731], ["S", "4e", 0.3888, 0.0993, 0.3186], ["I", "4e", 0.3344, 0.5848, 0.2559], ["O", "4e", 0.0152, 0.0428, 0.1805], ["O", "4e", 0.1404, 0.229, 0.9007], ["O", "4e", 0.1572, 0.5682, 0.2324], ["O", "4e", 0.1804, 0.6244, 0.5003], ["O", "4e", 0.2982, 0.5624, 0.8266], ["O", "4e", 0.3164, 0.229, 0.703], ["O", "4e", 0.4465, 0.2057, 0.4552], ["O", "4e", 0.469, -0.0044, 0.2398]], "relaxed_in": "r²SCAN+rVV10", "before_relaxation": {"source": "a calculated one from the Materials Project", "space_group": "P2_1/c", "cell": {"a": 11.953, "b": 6.368, "c": 9.779, "beta": 106.67}, "sites": [["H", "4e", 0.0928, 0.1959, 0.3229], ["S", "4e", 0.1154, 0.5258, 0.3734], ["S", "4e", 0.3923, 0.1088, 0.3199], ["I", "4e", 0.3358, 0.5891, 0.2572], ["O", "4e", 0.0094, 0.0592, 0.1816], ["O", "4e", 0.1415, 0.2131, 0.9025], ["O", "4e", 0.1615, 0.5765, 0.2379], ["O", "4e", 0.1823, 0.6367, 0.4962], ["O", "4e", 0.3034, 0.5515, 0.8247], ["O", "4e", 0.3196, 0.2194, 0.7067], ["O", "4e", 0.448, 0.2128, 0.4521], ["O", "4e", 0.4711, 0.0104, 0.2429]]}}, "notes_on_the_results": {"notes": ["DFT reaches this structure both by itself and after a learned potential has taken the relaxation's first steps. No distortion of lower symmetry was looked for, except any that an order of spins or orbitals brings, so the crystal may be unstable against one.", "Through its 4 O, S1 shares a corner with 1 I. Through its 4 O, S2 shares corners with 3 I. Through its 4 O, I shares corners with 4 S.", "The strongest bonds, judged by their lengths, form chains, and the shortest contact between those is H–O at 1.58 Å. Between atoms other than H it is O–O at 2.59 Å.", "The formation energy is relative to H₂ molecules, orthorhombic S₈, solid I₂ and O₂ molecules.", "The relaxed crystal is itself among the listed phases, one from the Materials Project, and the Materials Project or the COD lists a sample in its space group.", "No moments survive from a start with parallel spins.", "The band gap is indirect, from the zone-boundary point k = (0.5, 0, 0) to a point near k = (0.46, 0.46, −0.02). The least direct gap lies at Γ. Here k is in the reciprocal axes of the conventional cell."]}, "run_times": {"relaxation_and_ground_state": ["The learned potential PET-MAD, first guess at the structure, which DFT may not use (48 atoms): 26 s on 4 vCPUs (AMD EPYC).", "r²SCAN+rVV10 single point, 3 runs (48 atoms): from 9 s (12 k-points) to 17 s (18 k-points, spin-polarised) on 16 vCPUs (AMD EPYC), summing to 40 s.", "r²SCAN+rVV10 relaxation, 4 runs (48 atoms): from 19 s (12 k-points, 7 steps) to 23 s (18 k-points, 15 steps) on 16 vCPUs (AMD EPYC), summing to 85 s.", "r²SCAN+rVV10 single point with band energies, 3 runs (48 atoms, 18 k-points): from 21 s (bands at 23 k-points) to 31 s (bands at 37 k-points) on 16 vCPUs (AMD EPYC), summing to 82 s.", "r²SCAN+rVV10+SOC single point with band energies (48 atoms, 12 k-points, bands at 13 k-points): 41 s on 16 vCPUs (AMD EPYC).", "Together these used 68 vCPU-minutes."]}}